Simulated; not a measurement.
{"formula": "Ti2Co3Si", "space_group": "P6_3/mmc", "property": "relaxed structure and formation energy", "method": {"name": "r²SCAN", "program": "dft", "known_error": "On alloys and other crystals with few anions or none in our tests, it missed measured formation enthalpies by 0.05 eV per atom and volumes by 1.5% on average. Its competing phases and elements may have used one too. Put on one zero, their energies agreed within 0.13 meV per atom in nine of ten, but about one magnetic run in fifty ended in another state."}, "notes": ["A learned potential took the relaxation's first steps, and DFT finished it. No distortion of lower symmetry was looked for, except any that an order of spins or orbitals brings, so the crystal may be unstable against one.", "The hull is built from a list of measured and predicted phases of these elements, in the same method. Most of those were relaxed by a learned potential and then loosely by DFT, which in a few left the potential's cell as it was.", "In our tests the cohesive energies of 22 transition metals missed by 0.4 eV per atom on average, and a compound carries its elements' errors in proportion.", "The states at the Fermi level are averaged over about 0.1 eV.", "The formation energy is relative to ω-Ti (lower in r²SCAN than its usual form), ferromagnetic fcc Co (lower in r²SCAN than its usual form) and diamond Si.", "Our list of phases has no other structure of this formula, so none was compared.", "The relaxed crystal is itself among the listed phases, one from the Materials Project.", "r²SCAN puts the magnetic metals Cr, Fe and Co too low in energy beside many of their compounds, so one that has been made can seem unstable, most of all where that element is among its competing phases. In our tests, the formation energies of CoSb, Co₂P, Zr₂Co, HfCo₂, FeGe, FeSi and Cr₃Si lay about 0.1 to 0.2 eV per atom above measured ones, but those of Pt's alloys with Cr or Fe (CrPt₃, FePt, FePt₃ and Fe₃Pt) lay about as far below."], "caution": "Some of these results are doubtful; see the notes after them.", "values": {"formation_energy_eV_per_atom": -0.499, "energy_above_hull_meV_per_atom": 94, "cohesive_energy_eV_per_atom": 5.2, "band_gap_eV": 0.0, "states_at_fermi_level_per_eV_per_atom": 0.89, "unenhanced_sommerfeld_coefficient_mJ_per_K2_per_mol_of_atoms": 2.1, "density_g_per_cm3": 6.9, "volume_Å3_per_atom": 12.05, "magnetic_order": "ferromagnetic", "kind_of_order_is_decided_in_this_method": false, "net_moment_μB_per_formula_unit": 0.12, "dimensions_of_bonding": 3, "is_polar": false, "nearest_neighbours_Å": {"Co–Si": 2.31, "Ti–Co": 2.64}, "neighbours": {"Ti": "9 Co (3 at 2.64 and 6 at 2.76 Å), 4 Ti (1 at 2.76 and 3 at 2.90 Å) and 3 Si at 2.80 Å", "Co": "2 Si at 2.31 Å, 4 Co (2 at 2.33 and 2 at 2.45 Å) and 6 Ti (2 at 2.64 and 4 at 2.76 Å) [icosahedron]", "Si": "6 Co at 2.31 Å and 6 Ti at 2.80 Å [icosahedron]"}, "shortest_distances_of_other_pairs_Å": {"Si–Si": 3.65}, "lowest_mixture_of_other_formulas": [{"formula": "Co2TiSi", "space_group": "Fm-3m", "share_of_atoms": 0.667, "formation_energy_eV_per_atom": -0.685, "structure_is_from": "the Materials Project"}, {"formula": "TiCo", "space_group": "Pm-3m", "share_of_atoms": 0.333, "formation_energy_eV_per_atom": -0.408, "structure_is_from": "the Materials Project"}], "energy_above_that_mixture_meV_per_atom": 94}, "structure": {"cell": {"a": 4.785, "c": 7.295}, "sites": [["Ti", "4f", "1/3", "2/3", 0.061], ["Co", "6h", 0.8291, 0.6582, 0.25], ["Si", "2a", 0, 0, 0]], "relaxed_in": "r²SCAN", "before_relaxation": {"source": "a calculated one from the Open Quantum Materials Database", "space_group": "P6_3/mmc", "cell": {"a": 4.799, "c": 7.344}, "sites": [["Ti", "4f", "1/3", "2/3", 0.0607], ["Co", "6h", 0.8288, 0.6576, 0.25], ["Si", "2a", 0, 0, 0]]}}, "notes_on_the_results": {"notes": ["The magnetic order is undecided, since the lowest states are too close to rank with confidence. DFT often gives a metal weak moments that the real one lacks, so this one's may not be real."]}, "run_times": {"relaxation_and_ground_state": ["r²SCAN single point, 5 runs (12 atoms): from 8 s (384 k-points, light settings) to 41 s (384 k-points, spin-polarised, light settings) on 4 vCPUs (AMD EPYC), summing to 91 s.", "r²SCAN single point, 11 runs (spin-polarised): from 14 s to 89 s (both of those: 12 atoms, 384 k-points, light settings) on 16 vCPUs, summing to 6.5 min.", "r²SCAN relaxation, 3 runs (12 atoms, 5 steps): from 9 s (320 k-points, spin-polarised) to 36 s (847 k-points, spin-polarised) on 16 vCPUs, summing to 56 s.", "r²SCAN single point with band energies (12 atoms, 847 k-points, bands at 138 k-points, spin-polarised): 17 s on 16 vCPUs (AMD EPYC).", "Together these used 2.2 vCPU-hours."]}}